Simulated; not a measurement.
{"formula": "MnIr5", "space_group": "P2/m", "property": "surface energy and work function", "of": {"face": "(1 0 -1)", "terminations": ["Mn, with Ir at 0.63 Å beneath it as cut", "Ir, with Ir at 0.64 Å, Ir at 1.28 Å, Ir at 1.92 Å and Ir at 2.56 Å beneath it as cut"]}, "method": {"name": "r²SCAN on a slab", "program": "dft", "known_error": "In our r²SCAN tests on four faces of Fe and Ni, work functions were 0.25 to 1.0 eV too low, and Fe's mean surface energy matched measurement; other magnets' are untested."}, "notes": ["The slab was started in the crystal's magnetic order, and no other was tried at the face.", "The surface stress is rough: in our test on one face of a metal, it went from 0.8 to 1.9 N/m with the mesh and the thickness.", "The moments are sizes, for each element's outermost atoms, however deep those lie. Each is within a sphere whose radius is about 0.4 of its atom's shortest bond, so a change in that bond at the face changes the value by that alone.", "The cut breaks 31.8 Ir–Ir (2.70 to 2.73 Å) and 22.7 Mn–Ir (2.69 to 2.71 Å) bonds per nm², for the two new faces together.", "The slab's two sides differ, so its energy and stress are their means, and any pair of numbers is in the order of the terminations.", "The slab is bare and stoichiometric. A learned potential (PET-OMat) chose its cut and starting positions, from which r²SCAN relaxed it, with its middle held. A reconstruction may have been missed, and no other thickness was tried.", "The values leave out spin–orbit coupling.", "The remaining notes are on the crystal's structure and ground state.", "r²SCAN can give a metal moments that are too large, or that the real one lacks, and can choose the wrong order."], "structure": {"cell": {"a": 4.681, "b": 2.719, "c": 6.628, "beta": 90.3}, "sites": [["Mn", "1a", 0, 0, 0], ["Ir", "1e", 0.5, 0.5, 0], ["Ir", "2m", 0.3358, 0, 0.6697], ["Ir", "2n", 0.1651, 0.5, 0.3309]], "relaxed_in": "r²SCAN", "starting_structure": "a calculated one from the Alexandria database", "slab": {"atoms": 36, "thickness_A": 11.5, "surface_cell": {"a": 5.44, "b": 8.09, "gamma": 90.0}}}, "values": {"mean_surface_energy_J_per_m2": 2.6, "work_function_eV": [4.5, 5.15], "mean_tensile_surface_stress_averaged_over_directions_N_per_m": 2.8, "outer_atoms_move_out_from_slab_middle_A": [{"Mn": -0.11}, {"Ir": -0.14}], "moment_within_spheres_of_topmost_atoms_μB": [{"Mn": 3.94}, {"Mn": 3.48}], "their_moment_within_spheres_in_the_crystal_μB": [{"Mn": 3.55}, {"Mn": 3.55}]}, "ground_state": {"method": "r²SCAN", "program": "dft", "energy_above_hull_meV_per_atom": 18, "magnetic_order": "antiferromagnetic"}, "notes_on_the_results": {"notes": ["Another cut of this face gives 2.59 J/m²."]}, "run_times": {"this_property": ["The learned potential PET-OMat, first guess at the structure, which DFT may not use (12 atoms): 9 s on 4 vCPUs (AMD EPYC).", "The learned potential PET-OMat, screening and relaxations of candidate slabs, 3 runs (at most 96 atoms): from 50 s (1 face) to 2.0 min (13 faces) on 16 vCPUs (Intel Xeon), summing to 3.8 min.", "r²SCAN relaxation in a fixed cell, 5 runs (spin-polarised, cell with vacuum): from 42 s (24 atoms, 49 k-points, 5 steps) to 4.3 min (72 atoms, 21 k-points, 5 steps) on 16 vCPUs, summing to 14 min.", "r²SCAN single point, 10 runs (spin-polarised): from 37 s (12 atoms, 10×10×10 k-mesh) to 4.7 min (72 atoms, 50 k-points, cell with vacuum) on 16 vCPUs, summing to 25 min.", "Together these used 11 vCPU-hours.", "These runs were for 5 cuts of its faces together."]}}